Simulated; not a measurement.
{"formula": "Mg5(BO3)3F", "space_group": "Pnma", "property": "point defect", "of": {"defect": "Cr on Mg's site", "site_is_one_of": [["Mg", "4c", 0.0808, 0.25, 0.0027], ["Mg", "8d", 0.1312, 0.0571, 0.4996], ["Mg", "8d", 0.1515, 0.6487, 0.4891]]}, "method": {"name": "r²SCAN supercell at one k-point, searched from several starting structures in PBEsol, corrected for its size, and set against HSE06's band edges", "program": "VASP 6.6.1, with our DFT code for the band edges and the permittivity, and pydefect 0.10.1 for the correction", "known_error": "Twenty-nine levels of Ti to Cu, nearly all in tetrahedral semiconductors, were 0.2 eV from measured ones on average, but both in gaps of over 3.5 eV were 0.8 too high; formation energies were 0.5 eV off for Schottky and Frenkel pairs, nearly all in halides, and a like calculation of neutral oxygen vacancies was 0.8 eV off."}, "notes": ["Charges from +4 to −2 were calculated, in a supercell of 144 atoms whose images lie 9.1 Å apart. There, at one mean-value k-point, away from Γ, VASP relaxed 41 defect structures with PBEsol, and then, with r²SCAN, the best at each charge that the defect held. A relaxation stops, often at its first step in the second functional, once it is predicted to gain under 4 meV more in the first or 8 meV in the second, and that gain is counted. One that runs out of steps may have up to 50 meV left. The size correction (after Kumagai and Oba) uses a static permittivity of 6.5 to 7.2 by axis.", "Only the nearest neighbours are listed, so longer bonds may be left out.", "The remaining notes are on the crystal's structure and ground state.", "The gap in r²SCAN is typically 20 to 30% too narrow, by our tests."], "caution": "Some of these results are doubtful; see the notes after them.", "values": {"stable_charges": null, "transition_levels": null, "formation_energy_with_fermi_level_at_valence_band_top_eV": null, "formation_energy_with_fermi_level_in_mid_gap_eV": null}, "structure": {"cell": {"a": 10.046, "b": 14.822, "c": 4.528}, "sites": [["Mg", "4c", 0.0808, 0.25, 0.0027], ["Mg", "8d", 0.1312, 0.0571, 0.4996], ["Mg", "8d", 0.1515, 0.6487, 0.4891], ["B", "4c", 0.2223, 0.25, 0.4538], ["B", "8d", 0.0743, 0.576, 0.0354], ["O", "4c", 0.2537, 0.25, 0.7486], ["O", "8d", 0.0079, 0.1352, 0.8112], ["O", "8d", 0.0542, 0.5546, 0.7431], ["O", "8d", 0.1845, 0.5455, 0.194], ["O", "8d", 0.2007, 0.171, 0.2975], ["F", "4c", 0.4427, 0.25, 0.1849]], "relaxed_in": "r²SCAN", "starting_structure": "a calculated one from the Materials Project"}, "ground_state": {"method": "r²SCAN", "program": "our DFT code", "energy_above_hull_meV_per_atom": 0, "magnetic_order": "none"}, "notes_on_the_results": {"notes": ["The band edges are HSE06's, by our DFT code, 7.3 eV apart. Aligned by the mean electrostatic potential, HSE06's valence-band top lies 0.90 eV below r²SCAN's, and its conduction-band bottom 0.21 eV above r²SCAN's, whose gap is 6.15 eV with the supercell's settings. Unless it is said below, a deep level stays put while those edges move, so its depth changes by that edge's shift.", "The defect's levels aren't settled, since at a charge of +4, +3 and +2 a run didn't finish or didn't settle.", "The study goes on without counting those runs of the defect, so none of the numbers below is settled. That leaves no calculated state at a charge of +4 and +3, though one there may be stable. It may lie far lower, so any formation energy below may be far too high, and any charge beyond those that were calculated is a guess. As the Fermi level rises through the gap, the defect's charge goes from +2 to +1, then 0, then −1, then −2. (+2/+1) lies 0.87 eV above the valence-band top and 6.40 eV below the conduction-band bottom. (+1/0) lies 4.48 eV above the valence-band top and 2.79 eV below the conduction-band bottom. (0/−1) lies 6.15 eV above the valence-band top and 1.12 eV below the conduction-band bottom. (−1/−2) lies 7.09 eV above the valence-band top and 0.17 eV below the conduction-band bottom.", "At a charge of +2, with two unpaired electrons and 88% of the atoms' spin on one Cr, it has 5 O at 1.84 to 2.00 Å and 1 F at 1.94 Å, where Mg had 1 F at 1.98 Å and 5 O at 2.04 to 2.15 Å. At a charge of +1, with three unpaired electrons and 98% of the atoms' spin on one Cr, it has 1 F at 1.96 Å and 5 O at 1.98 to 2.03 Å, where Mg had 1 F at 1.98 Å and 5 O at 2.04 to 2.15 Å. At a charge of 0, with four unpaired electrons and 97% of the atoms' spin on one Cr, it has 5 O at 2.07 to 2.33 Å, 1 F at 2.18 Å and 1 B at 2.48 Å, where Mg had 1 F at 1.98 Å, 5 O at 2.04 to 2.15 Å and 1 B at 2.49 Å. At a charge of −1, with five unpaired electrons and 94% of the atoms' spin on one Cr, it has 3 O at 2.06 to 2.43 Å and 1 F at 2.30 Å, where Mg had 1 F at 1.98 Å and 5 O at 2.04 to 2.15 Å (of which 2 O are now 2.62 Å away), and lies 0.5 Å off the site. At a charge of −2, with four unpaired electrons and 93% of the atoms' spin on one Cr, it has 2 O at 2.04 Å, 1 B at 2.27 Å and 1 F at 2.33 Å, where Mg had 1 F at 1.98 Å and 5 O at 2.04 to 2.15 Å (of which 3 O are now 2.63 to 2.86 Å away), and lies 0.6 Å off the site, and one O atom has moved 0.8 Å away from the defect's site.", "Formation energy, not settled: 0.57 eV with the Fermi level in mid-gap (−3.93 eV at the valence-band top and 0.12 eV at the conduction-band bottom), under the conditions of growth that favour the defect most, with chemical potentials, counted from the elements at 0 K, of −0.19 eV for Cr and −2.14 eV for Mg, in equilibrium with solid Mg₃(BO₃)F₃ from the Materials Project, solid CrB from the Materials Project, solid Mg₂B₂O₅ from the Materials Project and solid Mg₂CrO₂(BO₃) (structure by analogy). Where the energy is below zero, the defect would form until it had moved the Fermi level.", "At a charge of 0 the defect can capture a hole from the valence-band top, which frees 4.48 eV. Its luminescence isn't settled, since its levels aren't, so these numbers are only for information. The atoms then move, by 2.3 amu^½ Å in mass-weighted distance, and give 1.82 eV to phonons, so the emission peaks at 2.66 eV. Of that relaxation, 0.37 eV is the correction for the cell's size, mostly for the ions' polarisation beyond it. The motion and its forces are only those within the cell. By the forces that set off that motion, the phonons' mean energy is 70 meV, and so the Huang–Rhys factor is 26. That makes the band 0.84 eV wide at half its height in the cold, and 0.90 eV at 300 K. The two states' parabolas cross 0.97 eV up, which is the classical barrier to capture without light. Any error in HSE06's gap passes into these energies.", "At a charge of +4, +3, +2, 0 and −1 at least one starting structure didn't settle, or rearranged the whole cell, and is left out. It didn't settle on every site, so a lower one may have been missed. Where Cr has a partly filled d or f shell, its levels are less sure, since r²SCAN misplaces such a shell. That near the conduction-band bottom, and at so high a charge, (−1/−2) may not lie in the gap at all, given the error of the correction for the cell's size."]}, "run_times": {"this_property": ["Our DFT code, r²SCAN single point (72 atoms, 16 k-points): 11 s on 16 vCPUs (AMD EPYC).", "Our DFT code, HSE06 single point with band energies (72 atoms, 8 k-points, bands at 1 k-point): 3.1 min on 32 vCPUs (AMD EPYC).", "Our DFT code, r²SCAN single point with band energies (72 atoms, 32 k-points, bands at 4 k-points): 20 s on 16 vCPUs (AMD EPYC).", "Our DFT code, r²SCAN DFPT Γ-point phonons, permittivity and Born charges with their ground state (72 atoms, 16 k-points, further k-points of its own for the field's response): 5.1 min on 16 vCPUs (AMD EPYC).", "pydefect, finite-size charge corrections, 30 runs: 2 to 5 s each on 4 vCPUs, summing to 94 s.", "Its runs, timed or not, include those on the perfect crystal, and any on an element, but not those behind its hull of competing phases."]}}